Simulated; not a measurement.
{"formula": "C8H12Cu2O8P2", "space_group": "P2_1/c", "property": "relaxed structure and formation energy", "method": {"name": "r²SCAN+rVV10", "program": "dft", "known_error": "On molecular and organic crystals with hydrogen in our tests, none with a Hubbard U, it put 14 formation energies 0.1 eV per atom below their measured enthalpies, and made volumes 5% too small, on average. Its competing phases and elements may have used any of our builds. Put on one zero, their energies agreed within 0.13 meV per atom in nine of ten, but about one magnetic run in fifty ended in another state."}, "notes": ["The hull is built from a list of measured and predicted phases of these elements, in the same method. Most of those were relaxed by a learned potential and then loosely by DFT, which in a few left the potential's cell as it was.", "The formula unit of a net moment is CuH₆C₄PO₄.", "In our tests the cohesive energies of 22 transition metals missed by 0.4 eV per atom on average, and a compound carries its elements' errors in proportion.", "The formation energy leaves out zero-point energy, which matters with so much hydrogen.", "An organic compound can lie far above the hull and still keep, since its bonds change only over high barriers.", "The groups are judged by their atoms' distances, and leave out bonds to metals.", "A label such as H1 counts that element's sites, in the structure's order.", "Our list of phases has no other structure of this formula, so none was compared.", "r²SCAN binds monovalent Cu in oxides too weakly against divalent Cu and the metal, by about 0.1 eV for each Cu atom in our test against measurement. So it makes Cu₂O unstable against CuO and Cu, though the real one is stable.", "Without a U, the gap in r²SCAN+rVV10 of a compound with moments on an open d shell can be several times too narrow.", "r²SCAN+rVV10 can choose the wrong magnetic order, or give one to a crystal that really has none."], "caution": "Some of these results are doubtful; see the notes after them.", "structure": {"cell": {"a": 10.708, "b": 7.489, "c": 7.328, "beta": 93.03}, "sites": [["Cu", "4e", 0.0349, 0.1884, 0.0663], ["H", "4e", 0.1786, 0.0739, 0.3057], ["H", "4e", 0.1728, 0.5604, 0.6412], ["H", "4e", 0.3052, 0.0644, 0.8515], ["H", "4e", 0.3149, 0.6697, 0.3324], ["H", "4e", 0.3779, 0.2596, 0.5984], ["H", "4e", 0.4523, 0.6984, 0.6141], ["C", "4e", 0.3029, 0.5462, 0.2536], ["C", "4e", 0.4033, 0.5238, 0.1205], ["C", "4e", 0.4313, 0.1457, 0.5545], ["C", "4e", 0.4728, 0.6691, 0.0636], ["P", "4e", 0.1444, 0.5462, 0.1563], ["O", "4e", 0.0598, 0.506, 0.3146], ["O", "4e", 0.1193, 0.7281, 0.0645], ["O", "4e", 0.1318, 0.1046, 0.5138], ["O", "4e", 0.1884, 0.0663, 0.1718]], "relaxed_in": "r²SCAN+rVV10", "before_relaxation": {"source": "a measured one from the Crystallography Open Database", "space_group": "P2_1/c", "cell": {"a": 10.796, "b": 7.563, "c": 7.376, "beta": 92.65}, "sites": [["Cu", "4e", 0.0347, 0.1893, 0.0628], ["H", "4e", 0.1766, 0.0705, 0.2866], ["H", "4e", 0.1804, 0.5412, 0.6543], ["H", "4e", 0.3103, 0.0473, 0.8444], ["H", "4e", 0.316, 0.6617, 0.3169], ["H", "4e", 0.3825, 0.2418, 0.5885], ["H", "4e", 0.4566, 0.7172, 0.6072], ["C", "4e", 0.3016, 0.5481, 0.2527], ["C", "4e", 0.4027, 0.5246, 0.1186], ["C", "4e", 0.43, 0.143, 0.553], ["C", "4e", 0.4739, 0.6675, 0.064], ["P", "4e", 0.1443, 0.5464, 0.1602], ["O", "4e", 0.0628, 0.5075, 0.3214], ["O", "4e", 0.1165, 0.7264, 0.0712], ["O", "4e", 0.1313, 0.1034, 0.5199], ["O", "4e", 0.1859, 0.0682, 0.1728]]}}, "values": {"formation_energy_eV_per_atom": -0.762, "energy_above_hull_meV_per_atom": 118, "cohesive_energy_eV_per_atom": 4.76, "band_gap_eV": 1.36, "gap_is_direct": false, "least_direct_gap_eV": 1.43, "density_g_per_cm3": 2.41, "volume_Å3_per_atom": 9.17, "magnetic_order": "ferrimagnetic", "kind_of_order_is_decided_in_this_method": false, "net_moment_μB_per_formula_unit": 0.5, "covalent_groups_of_non_metals_per_formula_unit": {"H2O": 2, "C8H8O6P2": 1}, "dimensions_of_bonding": 3, "is_polar": false, "nearest_neighbours_Å": {"H–O": 0.99, "H–C": 1.08, "C–C": 1.39, "P–O": 1.54, "Cu–O": 1.92}, "neighbours": {"Cu": "5 O (4 at 1.92 to 2.00 and 1 at 2.38 Å)", "H1": "1 O at 0.99 Å, facing 1 O at 1.65 Å (O–H···O 167°)", "H2": "1 O at 0.99 Å, facing 1 O at 1.77 Å (O–H···O 169°)", "H3, H4, H5 and H6": "1 C at 1.08 to 1.10 Å", "C1": "2 H at 1.09 and 1.10 Å (107° apart), 1 C at 1.50 Å and 1 P at 1.81 Å (C–C–P 116°)", "C2": "3 C (2 at 1.40 and 1 at 1.50 Å)", "C3 and C4": "1 H at 1.08 to 1.09 Å and 2 C at 1.39 to 1.40 Å (C–C–C 121°)", "P": "3 O at 1.54 Å and 1 C at 1.81 Å", "O1": "1 P at 1.54 Å and 2 Cu at 1.94 and 2.38 Å", "O2 and O3": "1 P at 1.54 Å and 1 Cu at 1.92 to 1.97 Å (P–O–Cu 119 to 128°)", "O4": "2 H at 0.99 Å (105° apart) and 1 Cu at 2.00 Å"}, "shortest_distances_of_other_pairs_Å": {"Cu–Cu": 3.06}, "lowest_mixture_of_other_formulas": [{"formula": "H3PO4", "space_group": "P2_1/c", "share_of_atoms": 0.5, "formation_energy_eV_per_atom": -1.641, "structure_is_from": "the Materials Project"}, {"formula": "CH4", "space_group": "I-43m", "share_of_atoms": 0.234, "formation_energy_eV_per_atom": -0.258, "structure_is_from": "the Materials Project"}, {"formula": "C", "share_of_atoms": 0.203}, {"formula": "Cu", "share_of_atoms": 0.062}], "energy_above_that_mixture_meV_per_atom": 118}, "measured": ["Measured at 90 K: a = 10.796 Å, b = 7.563 Å, c = 7.376 Å and β = 92.65° (Inorganica Chimica Acta 403, 63, 2013; COD 1517631). The relaxed volume is 2.5% smaller. In the measured cell, the relaxed fractional coordinates put every atom but H within 0.06 Å of its measured place, and every H within 0.20 Å. A measured place of H is often rough, above all where it was found with X-rays, which hardly see H and put it too near the atom that it is bonded to.", "Measured: volume 9.40 Å³/atom (90 K, diffraction)."], "notes_on_the_results": {"notes": ["DFT reaches this structure both by itself and after a learned potential has taken the relaxation's first steps. No distortion of lower symmetry was looked for, except any that an order of spins or orbitals brings, so the crystal may be unstable against one.", "The lowest orders that were compared lie within 1 meV per magnetic atom of each other, so in this method the crystal would order only below about 10 K, if at all, unless other pairs of spins couple more strongly.", "Through its 5 O, Cu shares an edge with 1 Cu, and corners with 4 P. Through its 1 C and 3 O, P shares corners with 4 Cu.", "The formation energy is relative to fcc Cu, H₂ molecules, graphite, black P (measured enthalpies usually start from red P or else from white P, which lies higher) and O₂ molecules.", "The magnetic order is undecided, since the lowest states are too close to rank with confidence.", "The gap depends on the order: in r²SCAN+rVV10 and on the same k-points, another state, with opposed spins and no net moment, has a gap that is 0.07 eV wider.", "The band gap runs from the top of the valence bands at the zone-boundary point k = (0.5, 0, 0) in the majority spin to the bottom of the conduction bands at the zone-boundary point k = (0.5, 0, −0.5) in the other. The least direct gap within one spin lies at the zone-boundary point k = (0.5, 0, 0). Here k is in the reciprocal axes of the conventional cell."]}, "run_times": {"relaxation_and_ground_state": ["The learned potential PET-MAD, first guess at the structure, which DFT may not use (64 atoms): 26 s on 4 vCPUs (AMD EPYC).", "r²SCAN+rVV10 single point, 25 runs: from 6 s (64 atoms, 12 k-points, light settings) to 1.7 min (64 atoms, 72 k-points, spin-polarised) on 16 vCPUs, summing to 10 min.", "r²SCAN+rVV10 relaxation, 2 runs (64 atoms, spin-polarised): 29 s (12 k-points, 9 steps) and 48 s (18 k-points, 10 steps) on 16 vCPUs (AMD EPYC).", "r²SCAN+rVV10 single point with band energies, 2 runs (64 atoms, 72 k-points, spin-polarised): 2.5 min (bands at 80 k-points) and 2.7 min (bands at 45 k-points) on 16 vCPUs (AMD EPYC).", "Together these used 4.5 vCPU-hours."]}}